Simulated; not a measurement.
{"formula": "KH2PO4", "space_group": "Fdd2", "property": "vacancy", "of": {"defect": "H vacancy", "charge": 0}, "method": {"name": "r²SCAN supercell, relaxed in a fixed cell", "program": "dft", "known_error": "In 25 pure metals the vacancy's energy was 0.3 eV from the measured one on average and up to 1.1 eV off, and five vacancies other than O's in compounds with a gap were 0.2 to 1.1 eV too low; no alloy or metallic compound was checked, and of magnetic compounds only two oxides, whose O vacancies were 0.3 and 0.9 eV too high."}, "notes": ["It is in a supercell of 64 atoms that repeats every 10.2 Å.", "In the compound the chemical potential of H is at most its element's, and wherever it is lower, the vacancy costs less by as much.", "Only the neutral defect was calculated, though in a crystal with a gap a charged one may cost less.", "The remaining notes are on the crystal's structure and ground state.", "The gap in r²SCAN is typically 20 to 30% too narrow, by our tests."], "values": {"formation_energy_with_its_atom_put_in_its_element_eV": 3.08, "the_same_with_no_atom_moved_eV": 3.12, "element_as": "H₂ molecules", "change_of_net_moment_muB": 1.0}, "structure": {"cell": {"a": 10.597, "b": 10.522, "c": 6.948}, "sites": [["K", "8a", 0, 0, 0], ["H", "16b", 0.0351, 0.184, 0.6171], ["P", "8a", 0, 0, 0.4805], ["O", "16b", 0.034, 0.3851, 0.1184], ["O", "16b", 0.1161, 0.0343, 0.3652]], "relaxed_in": "r²SCAN", "starting_structure": "a measured one from the Crystallography Open Database"}, "ground_state": {"method": "r²SCAN", "program": "dft", "energy_above_hull_meV_per_atom": 0, "magnetic_order": "none"}, "notes_on_the_results": {"notes": ["Relaxing moves the nearest atom, O, by 0.01 Å outwards.", "The crystal's gap in r²SCAN is 6.27 eV, and the vacancy leaves 1.0 empty states in it, about 1.1 eV above the valence band. Its filled levels lie up to about 0.1 eV above the valence band.", "A learned potential (PET-OMat) gave DFT its first guess. It also pushed the atoms around this vacancy to look for other minima, and the lowest that it reached in that way led DFT to the same energy as another starting structure."]}, "run_times": {"this_property": ["The learned potential PET-OMat, relaxations of a supercell with a vacancy (63 atoms, 1 defect position): 98 s on 16 vCPUs (Intel Xeon).", "r²SCAN relaxation in a fixed cell, 5 runs (2×2×2 k-mesh): from 18 s (64 atoms, 6 steps) to 1.9 min (63 atoms, spin-polarised, 13 steps) on 16 vCPUs (Intel Xeon), summing to 4.0 min.", "r²SCAN single point, 6 runs (63 atoms, spin-polarised): from 23 s (2×2×2 k-mesh) to 73 s (3×3×3 k-mesh) on 16 vCPUs, summing to 4.8 min.", "r²SCAN single point, 2 runs (16 atoms): 8 s (32 k-points) and 13 s (108 k-points) on 4 vCPUs (Intel Xeon).", "Together these used 2.8 vCPU-hours.", "Its runs, timed or not, include those on the perfect crystal, but not any shared ones behind its element's energy."]}}